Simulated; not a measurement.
{"formula": "La8Sb4AsSe3", "space_group": "R-3m", "property": "Mössbauer parameters", "of": {"nucleus": "121Sb"}, "method": {"name": "r²SCAN+rVV10", "program": "dft", "known_error": "In our tests its isomer shifts missed 16 measured ones by 0.5 mm/s on average, and its quadrupole couplings missed 83 measured ones of various elements, three of them Sb's, by 10% in the median."}, "notes": ["The parameters are for atoms at rest. Velocities are for the γ ray of 37.13 keV. The coupling is eQVzz, for the ground level's tabulated quadrupole moment Q of −543 mb (Stone, IAEA, INDC(NDS)-0833, 2021). A site's number counts its element's sites in the structure's order.", "The isomer shift is against InSb, from the density at the nucleus by a straight line that is fitted to the measured shifts of 16 sites. In our tests that line put InSb itself at +0.47 mm/s, and not at zero. How well it ranks similar crystals hasn't been tested.", "Spin–orbit coupling is left out, which can move the gradients at and beside Sb. In our tests it moved some heavy elements' by next to nothing, and Bi's in Bi₂Se₃ by over half."], "caution": "Some of these results are doubtful; see the notes after them.", "values": {"sites": {"Sb1": {"isomer_shift_mm_per_s": 1.1, "quadrupole_coupling_mm_per_s": -0.89, "Vzz_1e21_V_per_m2": 2.04, "asymmetry": 0, "Vzz_axis": "along c"}, "Sb2": {"isomer_shift_mm_per_s": 1.17, "quadrupole_coupling_mm_per_s": -0.7, "Vzz_1e21_V_per_m2": 1.59, "asymmetry": 0.37, "Vzz_axis": "at 34° to its shortest bond (to La)"}}, "mean_isomer_shift_mm_per_s": 1.15}, "structure": {"cell": {"a": 8.948, "c": 21.838}, "sites": [["La", "6c", 0, 0, 0.2474], ["La", "18h", 0.1647, 0.8353, 0.5797], ["Sb", "3a", 0, 0, 0], ["Sb", "9e", 0.5, 0, 0], ["As", "3b", 0, 0, 0.5], ["Se", "9d", 0.5, 0, 0.5]], "relaxed_in": "r²SCAN+rVV10", "starting_structure": "a calculated one from the Alexandria database"}, "ground_state": {"method": "r²SCAN+rVV10", "program": "dft", "energy_above_hull_meV_per_atom": 12, "magnetic_order": "none"}, "notes_on_the_results": {"notes": ["At Sb2, a coarser mesh of k-points changes the quadrupole coupling by 0.05 mm/s.", "By Löwdin's projections, Sb1's valence shell holds 1.53 s and 3.90 p electrons, of which the p orbital along the axis of Vzz holds 1.30 electrons, and the two across it 1.30 each on average; Sb2's valence shell holds 1.51 s and 3.87 p electrons, of which the p orbital along the axis of Vzz holds 1.29 electrons, and the two across it 1.29 each on average. These counts move charge from anions to cations, so they compare only between sites with like neighbours, and to about 0.03 electron. In our tests an imbalance of under 0.2 electron followed the gradient poorly. In a few test crystals an s electron was worth about −19 mm/s of shift, and a p electron +1."]}, "run_times": {"this_property": ["r²SCAN+rVV10 single point with electric field gradients, 2 runs (16 atoms): 23 s (6×6×6 k-mesh) and 24 s (7×7×7 k-mesh) on 16 vCPUs (AMD EPYC).", "r²SCAN+rVV10 single point (16 atoms, 432 k-points): 41 s on 16 vCPUs (AMD EPYC).", "Together these used 23 vCPU-minutes."]}}